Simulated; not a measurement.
{"formula": "Si7C", "space_group": "P-43m", "property": "Seebeck coefficient against doping and temperature", "of": {"carriers": "electrons"}, "method": {"name": "Boltzmann equation at a constant relaxation time, on HSE06's bands with spin–orbit coupling, as our own script fitted them to its levels and r²SCAN's", "program": "The DFT code and BoltzTraP2 26.3.1", "known_error": "In our tests on five undoped semimetals at 300 K, it had the wrong sign in two, and missed the measured coefficients by 8 to 79 μV/K, while it gave another, Fe₂VAl, a false gap of about 1 eV. In later tests with the DFT code on ScAs and WSi₂, whose bands overlap by over 1 eV, it had the right signs, and missed their small coefficients by up to 7 μV/K. Our only test on a doped crystal whose bands overlap by over 0.1 eV in r²SCAN was Cu₃SbSe₄, which is really a semiconductor, and there it missed measured coefficients by up to 370 μV/K."}, "notes": ["BoltzTraP2 interpolated the bands from 137 k-points that symmetry leaves distinct, and misses further points near the edges by about 1 meV.", "Each mass is that of one parabolic band with as many electrons and the same conductivity or Seebeck coefficient. Those are of the electrons alone, and count the undoped crystal's own among them.", "While one sign of carrier conducts, the coefficient depends on how the relaxation time changes with energy, and not on its length. The second set of values has scattering in proportion to the density of states, which in doped crystals missed measurements by more, nearly always falling short, and sometimes had the wrong sign.", "Doping only moves the Fermi level in the static crystal's bands, which is crude at 10²¹ per cm³. Phonon drag and polarons are left out, and whether the crystal can be so doped or so heated isn't calculated."], "caution": "Some of these results are doubtful; see the notes after them.", "values": {"net_doping_per_cm3": [1e+18, 1e+19, 1e+20, 1e+21], "seebeck_coefficient_microvolt_per_K": {"300 K": [-288, -125, -36, null], "600 K": [-43, -173, -80, null], "900 K": [16, -76, -125, null]}, "seebeck_coefficient_with_scattering_by_density_of_states_microvolt_per_K": {"300 K": [-248, -88, 1, null], "600 K": [-202, -144, -8, null], "900 K": [-148, -138, -29, null]}, "conductivity_over_relaxation_time_1e18_per_ohm_m_s": {"300 K": [0.13, 1.2, 9.9, null], "600 K": [0.55, 1.2, 9.4, null], "900 K": [1.9, 2.1, 8.7, null]}, "undoped_seebeck_coefficient_microvolt_per_K": {"300 K": -45, "600 K": 8, "900 K": 29}, "undoped_seebeck_coefficient_with_scattering_by_density_of_states_microvolt_per_K": {"300 K": -330, "600 K": -202, "900 K": -148}, "undoped_conductivity_over_relaxation_time_1e18_per_ohm_m_s": {"300 K": 0.026, "600 K": 0.53, "900 K": 1.9}, "undoped_carriers_of_each_sign_per_cm3": {"300 K": 1.3e+17, "600 K": 2.8e+18, "900 K": 1.1e+19}, "fermi_level_above_the_conduction_band_bottom_eV": {"300 K": [-0.02, 0.07, 0.31, null], "600 K": [-0.04, 0.04, 0.29, null], "900 K": [-0.01, 0.03, 0.25, null]}, "conductivity_mass_in_electron_masses": {"300 K": [0.23, 0.23, 0.28, null], "600 K": [0.24, 0.25, 0.3, null], "900 K": [0.27, 0.27, 0.33, null]}, "seebeck_mass_in_electron_masses": {"300 K": [0.22, 0.22, 0.26, null], "600 K": [0.23, 0.23, 0.3, null], "900 K": [0.26, 0.26, 0.35, null]}, "highest_power_factor_over_relaxation_time_1e10_W_per_m_K2_s": {"300 K": 2.7, "600 K": 12, "900 K": 27}, "doping_at_that_power_factor_per_cm3": {"300 K": 4e+20, "600 K": 4e+20, "900 K": 4e+20}, "seebeck_coefficient_at_that_power_factor_microvolt_per_K": {"300 K": -34, "600 K": -67, "900 K": -98}, "with_a_coefficient_of_at_least_100_microvolt_per_K": {"highest_power_factor_over_relaxation_time_1e10_W_per_m_K2_s": {"300 K": 1.9, "600 K": 5.4, "900 K": 25}, "doping_at_that_power_factor_per_cm3": {"300 K": 9e+18, "600 K": 5e+19, "900 K": 4e+20}, "seebeck_coefficient_at_that_power_factor_microvolt_per_K": {"300 K": -130, "600 K": -102, "900 K": -100}}, "gap_of_these_bands_eV": 0.2}, "structure": {"cell": {"a": 5.172}, "sites": [["Si", "3c", 0, 0.5, 0.5], ["Si", "4e", 0.2249, 0.2249, 0.2249], ["C", "1a", 0, 0, 0]], "relaxed_in": "r²SCAN", "starting_structure": "an ordered model of a disordered alloy, made by putting other elements into a structure from the Materials Project or the Crystallography Open Database and relaxing it with the learned potential PET-OMat"}, "ground_state": {"method": "r²SCAN", "program": "dft", "energy_above_hull_meV_per_atom": 261, "magnetic_order": "none"}, "notes_on_the_results": {"notes": ["The bands are r²SCAN's, corrected by a fit to HSE06's own levels at 56 k-points. Near the edges the fit misses a point that is left out of it by about 2 meV, on average.", "The bands have a gap of 0.20 eV, against an overlap of 0.26 eV in r²SCAN with spin–orbit coupling.", "Within 0.3 eV of their bottom, the conduction bands have minima at R (one valley). Valleys with a barrier of under 15 meV between them count as one.", "If the real crystal has a gap, even HSE06 may leave it too narrow or closed, since the structure was relaxed without one, which can move the bonds that set it.", "The undoped crystal's own electrons and holes change the coefficient by 10 μV/K or more up to 10¹⁸ per cm³ at 300 K, up to 10¹⁹ at 600 K and up to 10¹⁹ at 900 K, and the second set's often at heavier doping and lower temperature too. Those values, of which some even have their sign reversed, hang on the gap, and on giving electrons and holes the same relaxation time.", "The undoped values hang on the gap, and the coefficient above all on the assumption that electrons and holes have the same relaxation time. At 600 and 900 K the two sets disagree even in its sign, so the bands alone don't settle it.", "A null Seebeck coefficient at one doping is where the Fermi level would lie over 0.5 eV beyond the gap, which wasn't calculated.", "The highest power factor is sought among the dopings of 10¹⁷ to 10²¹ per cm³ that give the coefficient the carriers' own sign, and leave the Fermi level within 0.5 eV of the gap. At 300, 600 and 900 K it is still rising at one of those limits. At 300, 600 and 900 K its coefficient is under 100 μV/K in size, so the carriers' own conduction of heat would leave a poor thermoelectric."]}, "run_times": {"this_property": ["r²SCAN+SOC single point with band energies, 6 runs (8 atoms, 500 k-points): from 7 s (bands at 4 k-points) to 17 s (bands at 141 k-points) on 16 vCPUs (AMD EPYC), summing to 71 s.", "Gaussian-process model of a hybrid's correction to the bands, 3 runs: 2 s each on 4 vCPUs (AMD EPYC), summing to 6 s.", "HSE06+SOC single point with band energies, 2 runs (8 atoms, 54 k-points, light settings): 73 s (bands at 20 k-points) and 90 s (bands at 28 k-points) on 16 vCPUs (AMD EPYC).", "BoltzTraP2, band interpolation and Boltzmann transport (8 atoms, 18 bands, 137 irreducible k-points): 15 s on 4 vCPUs (AMD EPYC).", "BoltzTraP2, band interpolation and search for valleys (8 atoms, 18 bands, 137 irreducible k-points): 12 s on 4 vCPUs (AMD EPYC).", "Together these used 65 vCPU-minutes."]}}